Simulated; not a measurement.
{"formula": "La2Rh4InSb3", "space_group": "P-4m2", "property": "Bader charges", "method": {"name": "r²SCAN, with Bader's analysis of the density", "program": "our DFT code", "known_error": "In our tests on over 100 crystals, our DFT code's and VASP's mean charges of an element differed by 0.01 e in the median, and by about 0.3 e at most, in perchlorates, where our DFT code's match a calculation with all the electrons."}, "notes": ["Sites are numbered by element in the order of the structure's list, and are given only where an element's atoms differ by 0.05 e or more.", "A Bader charge is not an oxidation state: in a salt it's usually smaller, and in an alloy it also counts how the atoms share the space.", "Our own script averages the atoms' charges, and gives any maximum of the density on a bond between two like atoms of a non-metal or metalloid to those atoms.", "Electrons between the atoms, as in an electride, count as an atom's unless the density has a maximum there.", "The values leave out spin–orbit coupling.", "The remaining notes are on the crystal's structure and ground state.", "The magnetic orders were compared without spin–orbit coupling, which is strong on Rh, and can change which is lowest."], "caution": "The crystal's structure or ground state is in some doubt; see the notes after the results.", "structure": {"cell": {"a": 4.49, "c": 10.761}, "sites": [["La", "2g", 0, 0.5, 0.2484], ["Rh", "1a", 0, 0, 0], ["Rh", "1b", 0.5, 0.5, 0], ["Rh", "2g", 0, 0.5, 0.632], ["In", "1c", 0.5, 0.5, 0.5], ["Sb", "1d", 0, 0, 0.5], ["Sb", "2g", 0, 0.5, 0.8704]], "relaxed_in": "r²SCAN", "starting_structure": "a calculated one from the Alexandria database"}, "values": {"mean_charges_e": {"La": 1.6, "Rh": -0.86, "In": 0.36, "Sb": -0.04}, "charges_of_unlike_sites_e": {"Rh1": -0.66, "Rh2": -0.66, "Rh3": -1.06, "Sb1": -0.09, "Sb2": -0.02}, "mean_basin_volumes_Å3": {"La": 22.4, "Rh": 21.4, "In": 18.8, "Sb": 22.6}}, "ground_state": {"method": "r²SCAN", "program": "our DFT code", "energy_above_hull_meV_per_atom": 0, "magnetic_order": "ferromagnetic", "kind_of_order_is_decided_in_this_method": false}, "notes_on_the_results": {"notes": ["The remaining notes are on the crystal's structure and ground state.", "The magnetic order is undecided, since the lowest states are too close to rank with confidence. DFT often gives a metal weak moments that the real one lacks, so this one's may not be real."]}, "run_times": {"this_property": ["Our DFT code, r²SCAN single point with Bader charges (10 atoms, 512 k-points, spin-polarised): 45 s on 16 vCPUs (AMD EPYC)."]}}